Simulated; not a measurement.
{"formula": "Cs3AcNp2O9", "space_group": "P-3m1", "property": "relaxed structure and formation energy", "method": {"name": "r²SCAN+U (U = 1 eV on Np)", "program": "dft", "known_error": "On 18 oxides and halides of Np and Pu in our tests, each left out of the fit of its elements' energies, it missed measured formation enthalpies by 0.04 eV per atom on average, but, partly against estimated enthalpies, it put some halides 0.05 to 0.27 too low."}, "notes": ["A learned potential took the relaxation's first steps, and DFT finished it. No distortion of lower symmetry was looked for, except any that an order of spins or orbitals brings, so the crystal may be unstable against one.", "The values with spin–orbit coupling rest on a further run, with no atom moved and the spins started along c. All the others leave it out.", "The hull is built from a list of measured and predicted phases of these elements, in the same method. Most of those were relaxed by a learned potential and then loosely by DFT, which in a few left the potential's cell as it was.", "The energies of the metals with a U, and of O₂, F₂ and Cl₂, each have a shift that is fitted to measured formation enthalpies.", "A label such as Cs1 counts that element's sites, in the structure's order.", "The formation energy is relative to bcc Cs, fcc Ac, Np's fitted energy and O₂'s fitted energy.", "Our list of phases has no other structure of this formula, so none was compared.", "The moments on neptunium are the spins alone, without the orbital moment, which opposes the spin and is usually as large or larger. The real moments on neptunium, and their order, may be quite different, or they may vanish.", "Actinium and neptunium have no stable isotopes, so this crystal is radioactive.", "The formation energy isn't corrected for spin–orbit coupling.", "In our tests on NpO₂ and PuO₂, the gap in r²SCAN+U was 0.9 to 1.4 eV too narrow (against the measured gaps in McCleskey et al., J. Appl. Phys. 113, 013515, 2013).", "With spin–orbit coupling a gap in r²SCAN+U is usually too narrow, so it needn't be nearer the real one than the gap without.", "r²SCAN+U can choose the wrong magnetic order, or give one to a crystal that really has none."], "caution": "Some of these results are doubtful; see the notes after them.", "values": {"formation_energy_eV_per_atom": -2.847, "energy_above_hull_meV_per_atom": 45, "band_gap_eV": 2.42, "gap_is_direct": true, "least_direct_gap_eV": 2.42, "density_g_per_cm3": 7.67, "volume_Å3_per_atom": 17.96, "magnetic_order": "antiferromagnetic", "kind_of_order_is_decided_in_this_method": true, "net_moment_μB_per_formula_unit": 0.0, "band_gap_with_spin_orbit_eV": 1.72, "dimensions_of_bonding": 3, "is_polar": false, "nearest_neighbours_Å": {"Np–O": 2.02, "Ac–O": 2.52, "Cs–O": 3.12}, "neighbours": {"Cs1": "12 O (6 at 3.12 and 6 at 3.16 Å) [CsO₁₂ cuboctahedron]", "Cs2": "12 O (6 at 3.18, 3 at 3.19 and 3 at 3.22 Å) [CsO₁₂ cuboctahedron]", "Ac": "6 O at 2.52 Å [AcO₆ octahedron]", "Np": "6 O (3 at 2.02 and 3 at 2.19 Å) [NpO₆ octahedron]", "O1": "2 Np at 2.19 Å (180° apart) and 4 Cs (2 at 3.16 and 2 at 3.19 Å)", "O2": "1 Np at 2.02 Å, 1 Ac at 2.52 Å and 4 Cs (1 at 3.12, 2 at 3.18 and 1 at 3.22 Å)"}, "shortest_distances_of_other_pairs_Å": {"Cs–Np": 3.81, "Cs–Ac": 3.87}, "lowest_mixture_of_other_formulas": [{"formula": "Cs2NpO4", "space_group": "I4/mmm", "share_of_atoms": 0.544, "formation_energy_eV_per_atom": -2.649, "structure_is_from": "the Materials Project"}, {"formula": "Cs2Np2O7", "space_group": "C2/m", "share_of_atoms": 0.244, "formation_energy_eV_per_atom": -2.774, "structure_is_by_analogy": true}, {"formula": "Ac6NpO12", "space_group": "R-3", "share_of_atoms": 0.211, "formation_energy_eV_per_atom": -3.66, "structure_is_from": "Alexandria"}], "energy_above_that_mixture_meV_per_atom": 45}, "structure": {"cell": {"a": 6.328, "c": 7.768}, "sites": [["Cs", "1a", 0, 0, 0], ["Cs", "2d", "1/3", "2/3", 0.336], ["Ac", "1b", 0, 0, 0.5], ["Np", "2d", "1/3", "2/3", 0.8452], ["O", "3e", 0.5, 0, 0], ["O", "6i", 0.1843, 0.8157, 0.6931]], "relaxed_in": "r²SCAN+U (U = 1 eV on Np)", "before_relaxation": {"source": "a calculated one from the Alexandria database", "space_group": "P-3m1", "cell": {"a": 6.374, "c": 7.822}, "sites": [["Cs", "1a", 0, 0, 0], ["Cs", "2d", "1/3", "2/3", 0.3348], ["Ac", "1b", 0, 0, 0.5], ["Np", "2d", "1/3", "2/3", 0.8447], ["O", "3e", 0.5, 0, 0], ["O", "6i", 0.184, 0.816, 0.6925]]}}, "notes_on_the_results": {"notes": ["Through its 6 O, Ac shares corners with 6 Np. Through its 6 O, Np shares corners with 3 Ac and 3 Np (Np–O–Np 180°). That count leaves out Cs.", "Occupations of the f shells' natural orbitals, out of 1 for each spin, with U = 1 eV on Np: Np, majority 1.00, 0.37, 0.36 × 2, 0.14 × 3 and minority 0.25, 0.24 × 2, 0.13 × 3, 0.00. These 5f orbitals are found without spin–orbit coupling, which would mix them, so the real states are combinations of them.", "The electrons with a U may settle in several states, and this is the lowest that a search found in this cell.", "The band gap is direct, at Γ."]}, "run_times": {"relaxation_and_ground_state": ["The learned potential PET-OMat, first guess at the structure, which DFT may not use (15 atoms): 8 s on 4 vCPUs (AMD EPYC).", "r²SCAN+U single point, 12 runs: from 18 s (15 atoms, 36 k-points, light settings) to 3.2 min (15 atoms, 144 k-points, spin-polarised) on 4 vCPUs (Intel Xeon), summing to 13 min.", "r²SCAN+U single point, 5 runs (spin-polarised): from 9 s (30 atoms, 18 k-points, light settings) to 43 s (30 atoms, 24 k-points, light settings) on 16 vCPUs, summing to 2.5 min.", "r²SCAN+U search for the lowest filling of the orbitals, 2 runs (15 atoms, 18 k-points, spin-polarised, light settings): 31 s to 4.8 min each on 4 vCPUs (Intel Xeon).", "r²SCAN+U relaxation (15 atoms, 36 k-points, spin-polarised, 6 steps): 51 s on 16 vCPUs (Intel Xeon).", "r²SCAN+U single point with band energies, 2 runs (15 atoms, 144 k-points, spin-polarised): 17 s (bands at 3 k-points) and 59 s (bands at 51 k-points) on 16 vCPUs.", "r²SCAN+U single point with band energies (15 atoms, 36 k-points, bands at 10 k-points, spin-polarised): 63 s on 4 vCPUs (Intel Xeon).", "r²SCAN+U+SOC single point with band energies, 2 runs (15 atoms, 36 k-points): 4.0 min (bands at 10 k-points) and 7.9 min (with a search for the band edges over many further k-points) on 16 vCPUs (Intel Xeon).", "Together these used 5.7 vCPU-hours."]}}